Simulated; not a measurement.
{"formula": "Ba2BiNbO6", "space_group": "C2/m", "property": "large polarons", "method": {"name": "r²SCAN, by Fröhlich's model and Feynman's solution of it, from the band masses, the Born charges and the vibrations at Γ", "program": "dft", "known_error": "In our tests on six simple semiconductors and halides, the electrons' coupling lay within 20% of the value that follows from measurements in five (listed by Devreese, arXiv:cond-mat/0004497) and was half of it in CuCl (whose measured phonon we took from memory), and holes, edges of d or f bands and compounds of Pb, Bi or Po weren't tested."}, "notes": ["Spin–orbit coupling is left out. Where an edge is made of the levels of Bi, other than s levels, it can change that carrier's mass severalfold, and the other values change with the mass.", "Masses are in electron masses, at the polar phonons' energy from each band edge, and α is the Fröhlich coupling. The model leaves out short-range forces, which can trap a carrier whatever its α.", "Here k is in the reciprocal vectors of the cell that is given.", "The remaining notes are on the crystal's structure and ground state.", "With spin–orbit coupling a gap in r²SCAN is usually too narrow, so it needn't be nearer the real one than the gap without."], "caution": "Some of these results are doubtful; see the notes after them.", "values": {"electron_frohlich_coupling": 1.99, "electron_polaron_binding_meV": 141, "electron_polaron_mass_m_e": 0.85, "hole_frohlich_coupling": null, "hole_polaron_binding_meV": null, "hole_polaron_mass_m_e": null, "mean_longitudinal_polar_phonon_meV": 69}, "structure": {"cell": {"a": 10.46, "b": 6.044, "c": 6.111, "beta": 125.28}, "sites": [["Ba", "4i", 0.2489, 0, 0.744], ["Bi", "2a", 0, 0, 0], ["Nb", "2d", 0, 0.5, 0.5], ["O", "4i", 0.271, 0, 0.2066], ["O", "8j", 0.0351, 0.2675, 0.3075]], "relaxed_in": "r²SCAN", "starting_structure": "a calculated one from the Alexandria database"}, "ground_state": {"method": "r²SCAN", "program": "dft", "energy_above_hull_meV_per_atom": 22, "magnetic_order": "none"}, "notes_on_the_results": {"notes": ["ε∞ is 5.47 and ε₀ is too large to be sure of, and 1/ε∞ − 1/ε₀, as a mean over directions, is 0.180. The longitudinal polar modes that screen most lie between 39 and 80 meV.", "Electrons, at the zone-boundary point k = (1, 0, −0.5): the conductivity mass is 0.57, and α uses ⟨√m⟩² = 0.59. Summed over the polar modes, α is 1.99, and with a mean phonon of 69 meV the length √(ħ/2mω) is 9.6 Å. The polaron is bound by 141 meV, and its mass is 0.85. Another valley at the zone-boundary point k = (0, 0, 0.5), 0.06 eV further from the gap, is left out.", "Holes, at the zone-boundary point k = (0.5, 0.5, 0): the conductivity mass is 0.41, and α uses ⟨√m⟩² = 0.43. Summed over the polar modes, α is 1.69, and with a mean phonon of 69 meV the length √(ħ/2mω) is 11.4 Å. The polaron is bound by 119 meV, and its mass is 0.57. None of these numbers for the holes counts as a value, since in r²SCAN another valley at the zone-boundary point k = (0, 0, 0.5), or a flat stretch of the band, lies within 0.05 eV of their edge, and the model leaves that out.", "The remaining notes are on the crystal's structure and ground state.", "Without spin–orbit coupling, a wide gap in r²SCAN of an oxide of Bi is typically within about 10% of the measured edge of absorption."]}, "run_times": {"this_property": ["r²SCAN DFPT Γ-point phonons, permittivity and Born charges with their ground state (10 atoms, 105 k-points, further k-points of its own for the field's response): 68 s on 16 vCPUs (Intel Xeon).", "r²SCAN DFPT Γ-point phonons with their ground state (10 atoms, 7×7×7 k-mesh): 1.8 min on 16 vCPUs (Intel Xeon).", "r²SCAN single point with band energies, 7 runs (10 atoms, 4×4×4 k-mesh): from 13 s (bands at 1 k-point) to 20 s (bands at 105 k-points) on 4 vCPUs (Intel Xeon), summing to 1.9 min.", "r²SCAN single point with band energies (10 atoms, 4×4×4 k-mesh, bands at 189 k-points): 4 s on 16 vCPUs (AMD EPYC).", "Together these used 56 vCPU-minutes."]}}